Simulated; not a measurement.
{"material": "Al on AlP(001)", "family": "semiconductors under one contact", "design": {"semiconductor": "AlP", "face": "(001)", "contact": "Al"}, "name": "Al on AlP(001)", "semiconductor": "AlP", "semiconductor_face": "(001)", "contact": "Al", "contact_structure": "fcc", "contact_space_group": "Fm-3m", "spin": "none, so any magnetic order is left out", "terminating_element": null, "segregated_element": null, "method": "Periodic cells of alternating semiconductor and contact, each with two interfaces and its own orientation of the contact, which takes the strain. The learned potential PET-MAD chose each cell's endings and arrangement. Our DFT code then relaxed all but the semiconductor's middle in r²SCAN (PAW, 480 eV). A barrier joins r²SCAN's Fermi level to the bulk's HSE06 band edges through the electrostatic potential in that middle, with spin–orbit coupling in the valence edge. It and the interface energy are means of the cell's two interfaces. The interface energy is against the bulk semiconductor and the strained contact, whose strain energy is the learned potential's, at the chemical potentials given, and against the pure element for any added atoms. A relaxation has settled once its forces are under 0.12 eV/Å and the next step promises under 0.03 eV, or once they are under 0.35 eV/Å and two steps have gained under 0.03 eV.", "check_against_measurements": {"summary": "The calculated electron barriers were compared with 84 published values, for cleanly laid metals and a few silicides on 16 semiconductors, and their difference between two semiconductors under one contact was 0.42 eV off (root mean square), or 0.38 eV without two partly finished cases. Diamond, SiC, GaN and ZnO were then set aside, as their barriers had been 0.6 to 1.2 eV off in separate checks of changing the contact, and on the other eleven it was 0.30 eV off, against 0.58 eV for predicting none, with barriers that were 0.16 eV too low on average, and nearly 0.4 eV on ZnS, ZnTe and CdTe. The difference between two contacts on one III–V crystal was worse than predicting none, and so was that between two nitrides or other such compounds on Si or Ge. On Ge, counting a later comparison, six of the seven contacts that were calculated under 0.35 eV measure 0.49 to 0.60. The ordered alloys, InAs, GaSb, AlSb, AlP, BP, BAs, BeTe, CdSe, the polar faces of CdS, compound contacts on any of these but Si and Ge, hole barriers, interface energies and the effect of changing the face are unchecked.", "properties": {"electron barrier": {"bar": "missed, with an error in a change of 0.42 eV, against a bar of 0.40 and 1.50 for predicting no change, once two partly finished cases are counted", "least_change_taken_as_resolved": "0.45 eV"}}, "failed": {"a barrier's change between two contacts on one III–V crystal": "an error in a change of 0.22 eV, against a bar of 0.40 and 0.17 for predicting no change", "a barrier's change between two nitrides or other such compounds on Si or Ge": "an error in a change of 0.36 eV, against a bar of 0.40 and 0.26 for predicting no change"}}, "notes": ["every interface is clean and at 0 K; the search lets the outer 3 to 4 Å of each crystal mix, which for a reactive metal can take up most or all of the contact, as that may be only 11 Å thick", "the search is short and can miss the lowest arrangement, and the barriers have no image lowering or band bending", "the k-mesh is shifted to leave out the zone's centre, so states at a band's very edge aren't sampled; a negative barrier means that the Fermi level lies in the band, and its size is rough", "VASP supplied the band edges' small steps from the k-mesh to the true extrema, and the spin–orbit shift"], "electron_barrier_eV": 0.7, "hole_barrier_eV": 1.55, "hse06_band_gap_eV": 2.26, "interface_energy_J_per_m2": 1.08, "values_are": "means over the cells", "cells_without_a_result": 0, "barrier_standard_error_eV": 0.07, "barrier_standard_error_is": "from the difference between a cell's two interfaces", "chemical_potentials_against_the_elements_eV": {"Al": 0.0, "P": -1.49}, "cells": [{"contact_face": "(100)", "contact_strains_percent": [-3.1, -3.1], "area_angstrom2": 59.9, "formula": "Al88P36", "electron_barrier_eV": 0.81, "hole_barrier_eV": 1.45, "interface_energy_J_per_m2": 0.92, "k_mesh": [4, 4, 1], "largest_force_eV_per_angstrom": 0.104, "relaxation_settled": true, "thickest_mixed_layer_angstrom": 0.0, "contact_atoms": 52, "contact_atoms_over_3.6_angstrom_from_the_semiconductors": 36, "structure_from_the_learned_potential": {"lattice_angstrom": [[7.738, 0.0, 0.0], [0.0, 7.738, 0.0], [-1.937, 3.865, 39.127]], "species": ["Al", "Al", "Al", "Al", "Al", "Al", "Al", "Al", "Al", "Al", "Al", "Al", "Al", "Al", "Al", "Al", "Al", "Al", "Al", "Al", "P", "P", "P", "P", "Al", "Al", "Al", "Al", "P", "P", "P", "P", "Al", "Al", "Al", "Al", "P", "P", "P", "P", "Al", "Al", "Al", "Al", "P", "P", "P", "P", "Al", "Al", "Al", "Al", "P", "P", "P", "P", "Al", "Al", "Al", "Al", "P", "P", "P", "P", "Al", "Al", "Al", "Al", "P", "P", "P", "P", "Al", "Al", "Al", "Al", "P", "P", "P", "P", "Al", "Al", "Al", "Al", "P", "P", "P", "P", "Al", "Al", "Al", "Al", "Al", "Al", "Al", "Al", "Al", "Al", "Al", "Al", "Al", "Al", "Al", "Al", "Al", "Al", "Al", "Al", "Al", "Al", "Al", "Al", "Al", "Al", "Al", "Al", "Al", "Al", "Al", "Al", "Al", "Al", "Al", "Al"], "cartesian_positions_angstrom": [[-0.001, 0.008, -15.794], [3.868, 3.877, -15.794], [3.868, 0.008, -15.794], [-0.001, 3.877, -15.794], [5.802, 1.943, -15.736], [1.933, 5.812, -15.736], [1.933, 1.943, -15.736], [5.802, 5.812, -15.736], [-0.001, 5.812, -13.79], [-0.001, 1.943, -13.79], [3.868, 5.812, -13.79], [3.868, 1.943, -13.79], [1.934, 0.01, -13.607], [5.803, 3.879, -13.607], [5.803, 0.01, -13.608], [1.934, 3.879, -13.607], [-0.0, 3.871, -11.699], [-0.0, 7.74, -11.7], [3.869, 7.74, -11.699], [3.869, 3.871, -11.698], [0.0, 5.806, -10.278], [0.0, 1.936, -10.278], [3.869, 1.936, -10.276], [3.869, 5.806, -10.276], [1.934, 5.805, -8.89], [1.934, 1.936, -8.89], [5.804, 1.936, -8.891], [5.804, 5.805, -8.891], [1.936, 7.74, -7.529], [5.803, 0.002, -7.529], [1.936, 3.87, -7.528], [5.804, 3.87, -7.528], [3.87, 3.87, -6.149], [3.87, 0.0, -6.149], [0.0, 3.87, -6.15], [0.0, 0.0, -6.15], [3.869, 5.804, -4.788], [3.869, 1.935, -4.788], [0.0, 5.804, -4.788], [0.0, 1.935, -4.788], [5.804, 1.935, -3.42], [5.804, 5.804, -3.42], [1.935, 1.935, -3.42], [1.935, 5.804, -3.42], [5.804, 3.869, -2.052], [5.804, 0.0, -2.052], [1.935, 3.869, -2.052], [1.935, 0.0, -2.052], [0.0, 0.0, -0.684], [0.0, 3.869, -0.684], [3.869, 0.0, -0.684], [3.869, 3.869, -0.684], [0.0, 1.935, 0.684], [0.0, 5.804, 0.684], [3.869, 1.935, 0.684], [3.869, 5.804, 0.684], [1.935, 5.804, 2.052], [1.935, 1.935, 2.052], [5.804, 5.804, 2.052], [5.804, 1.935, 2.052], [1.935, 0.0, 3.42], [1.935, 3.869, 3.42], [5.804, 0.0, 3.42], [5.804, 3.869, 3.42], [3.869, 3.869, 4.788], [3.869, 0.0, 4.788], [7.738, 3.869, 4.788], [7.738, 0.0, 4.788], [3.868, 5.804, 6.162], [3.868, 1.934, 6.16], [7.738, 5.804, 6.165], [7.738, 1.934, 6.163], [5.802, 1.934, 7.521], [1.936, 1.934, 7.522], [5.802, 5.803, 7.525], [1.936, 5.803, 7.526], [5.804, 7.739, 8.902], [5.804, 3.866, 8.902], [1.932, 3.866, 8.903], [1.932, 0.0, 8.903], [3.869, 7.736, 10.265], [3.869, 3.87, 10.265], [-0.001, 7.736, 10.268], [-0.001, 3.87, 10.268], [7.737, 1.933, 11.649], [3.867, 5.802, 11.651], [3.867, 1.933, 11.647], [7.737, 5.802, 11.653], [5.802, 5.799, 13.072], [1.933, 5.799, 13.072], [5.801, 1.93, 13.071], [1.933, 1.93, 13.071], [1.929, 3.866, 14.986], [1.929, 7.735, 14.986], [5.799, 7.735, 14.986], [5.799, 3.866, 14.986], [3.864, 5.801, 15.172], [3.864, 1.932, 15.172], [7.733, 5.801, 15.172], [7.733, 1.932, 15.172], [7.733, 7.74, 17.128], [5.798, 5.805, 17.17], [7.733, 3.87, 17.128], [5.798, 1.936, 17.171], [3.864, 7.74, 17.128], [1.929, 5.805, 17.17], [3.864, 3.87, 17.128], [1.929, 1.936, 17.171], [5.799, 7.739, 19.2], [3.864, 5.805, 19.248], [5.799, 3.87, 19.2], [3.864, 1.936, 19.248], [1.93, 7.739, 19.2], [7.734, 5.805, 19.248], [1.93, 3.87, 19.2], [7.734, 1.936, 19.248], [3.864, 7.74, 21.302], [1.93, 5.805, 21.276], [3.864, 3.871, 21.302], [1.93, 1.936, 21.276], [7.734, 7.74, 21.302], [5.799, 5.805, 21.276], [7.734, 3.871, 21.302], [5.799, 1.936, 21.276]]}, "structure_relaxed_in_r2scan": {"lattice_angstrom": [[7.738, 0.0, 0.0], [0.0, 7.738, 0.0], [-1.938, 3.861, 39.203]], "species": ["Al", "Al", "Al", "Al", "Al", "Al", "Al", "Al", "Al", "Al", "Al", "Al", "Al", "Al", "Al", "Al", "Al", "Al", "Al", "Al", "P", "P", "P", "P", "Al", "Al", "Al", "Al", "P", "P", "P", "P", "Al", "Al", "Al", "Al", "P", "P", "P", "P", "Al", "Al", "Al", "Al", "P", "P", "P", "P", "Al", "Al", "Al", "Al", "P", "P", "P", "P", "Al", "Al", "Al", "Al", "P", "P", "P", "P", "Al", "Al", "Al", "Al", "P", "P", "P", "P", "Al", "Al", "Al", "Al", "P", "P", "P", "P", "Al", "Al", "Al", "Al", "P", "P", "P", "P", "Al", "Al", "Al", "Al", "Al", "Al", "Al", "Al", "Al", "Al", "Al", "Al", "Al", "Al", "Al", "Al", "Al", "Al", "Al", "Al", "Al", "Al", "Al", "Al", "Al", "Al", "Al", "Al", "Al", "Al", "Al", "Al", "Al", "Al", "Al", "Al"], "cartesian_positions_angstrom": [[-0.001, 0.007, -15.824], [3.868, 3.877, -15.824], [3.868, 0.007, -15.824], [-0.001, 3.877, -15.824], [5.803, 1.942, -15.818], [1.934, 5.811, -15.818], [1.934, 1.942, -15.818], [5.803, 5.811, -15.818], [-0.0, 5.811, -13.788], [-0.0, 1.942, -13.788], [3.869, 5.811, -13.788], [3.869, 1.942, -13.788], [1.934, 0.007, -13.605], [5.803, 3.877, -13.605], [5.803, 0.007, -13.605], [1.934, 3.877, -13.605], [-0.0, 3.873, -11.696], [-0.0, 7.742, -11.696], [3.869, 7.742, -11.696], [3.869, 3.873, -11.696], [0.0, 5.808, -10.278], [0.0, 1.938, -10.278], [3.869, 1.938, -10.278], [3.869, 5.808, -10.278], [1.934, 5.806, -8.899], [1.934, 1.936, -8.899], [5.804, 1.937, -8.899], [5.804, 5.806, -8.899], [1.935, 7.74, -7.53], [5.804, 0.002, -7.53], [1.935, 3.871, -7.53], [5.804, 3.871, -7.53], [3.869, 3.869, -6.159], [3.869, 0.0, -6.159], [0.0, 3.869, -6.16], [0.0, 0.0, -6.16], [3.869, 5.804, -4.788], [3.869, 1.935, -4.788], [0.0, 5.804, -4.788], [0.0, 1.935, -4.788], [5.804, 1.935, -3.42], [5.804, 5.804, -3.42], [1.935, 1.935, -3.42], [1.935, 5.804, -3.42], [5.804, 3.869, -2.052], [5.804, 0.0, -2.052], [1.935, 3.869, -2.052], [1.935, 0.0, -2.052], [0.0, 0.0, -0.684], [0.0, 3.869, -0.684], [3.869, 0.0, -0.684], [3.869, 3.869, -0.684], [0.0, 1.935, 0.684], [0.0, 5.804, 0.684], [3.869, 1.935, 0.684], [3.869, 5.804, 0.684], [1.935, 5.804, 2.052], [1.935, 1.935, 2.052], [5.804, 5.804, 2.052], [5.804, 1.935, 2.052], [1.935, 0.0, 3.42], [1.935, 3.869, 3.42], [5.804, 0.0, 3.42], [5.804, 3.869, 3.42], [3.869, 3.869, 4.788], [3.869, 0.0, 4.788], [7.738, 3.869, 4.788], [7.738, 0.0, 4.788], [3.869, 5.804, 6.16], [3.869, 1.934, 6.159], [7.738, 5.804, 6.16], [7.738, 1.934, 6.159], [5.803, 1.934, 7.53], [1.934, 1.934, 7.531], [5.803, 5.803, 7.532], [1.934, 5.803, 7.532], [5.804, 7.738, 8.901], [5.804, 3.867, 8.902], [1.934, 3.867, 8.902], [1.934, -0.0, 8.902], [3.869, 7.736, 10.271], [3.869, 3.868, 10.271], [-0.001, 7.736, 10.272], [-0.001, 3.868, 10.272], [7.738, 1.933, 11.652], [3.868, 5.802, 11.652], [3.868, 1.933, 11.651], [7.738, 5.802, 11.653], [5.803, 5.801, 13.077], [1.934, 5.801, 13.077], [5.802, 1.932, 13.076], [1.934, 1.932, 13.076], [1.931, 3.867, 14.999], [1.931, 7.736, 14.999], [5.801, 7.736, 14.999], [5.801, 3.867, 14.999], [3.866, 5.802, 15.136], [3.866, 1.932, 15.136], [7.735, 5.802, 15.136], [7.735, 1.932, 15.136], [7.735, 7.737, 17.141], [5.8, 5.802, 17.189], [7.735, 3.867, 17.141], [5.8, 1.933, 17.189], [3.866, 7.737, 17.141], [1.931, 5.802, 17.189], [3.866, 3.867, 17.141], [1.931, 1.933, 17.189], [5.8, 7.737, 19.22], [3.865, 5.803, 19.208], [5.8, 3.868, 19.22], [3.865, 1.933, 19.208], [1.931, 7.737, 19.22], [7.735, 5.803, 19.208], [1.931, 3.868, 19.22], [7.735, 1.933, 19.208], [3.866, 7.738, 21.335], [1.931, 5.803, 21.318], [3.866, 3.869, 21.335], [1.931, 1.934, 21.318], [7.735, 7.738, 21.335], [5.8, 5.803, 21.318], [7.735, 3.869, 21.335], [5.8, 1.934, 21.319]]}}, {"contact_face": "(111)", "contact_strains_percent": [2.6, -1.3], "area_angstrom2": 104.8, "formula": "Al153P56", "electron_barrier_eV": 0.74, "hole_barrier_eV": 1.52, "interface_energy_J_per_m2": 1.06, "k_mesh": [4, 2, 1], "largest_force_eV_per_angstrom": 0.026, "relaxation_settled": true, "thickest_mixed_layer_angstrom": 0.0, "contact_atoms": 90, "contact_atoms_over_3.6_angstrom_from_the_semiconductors": 61, "structure_from_the_learned_potential": {"lattice_angstrom": [[3.869, 7.738, 0.0], [-11.608, 3.869, 0.0], [1.115, 0.032, 37.842]], "species": ["Al", "Al", "Al", "Al", "Al", "Al", "Al", "Al", "Al", "Al", "Al", "Al", "Al", "Al", "Al", "Al", "Al", "Al", "Al", "Al", "Al", "Al", "Al", "Al", "Al", "Al", "Al", "Al", "Al", "Al", "Al", "Al", "Al", "Al", "Al", "Al", "Al", "P", "P", "P", "P", "P", "P", "P", "Al", "Al", "Al", "Al", "Al", "Al", "Al", "P", "P", "P", "P", "P", "P", "P", "Al", "Al", "Al", "Al", "Al", "Al", "Al", "P", "P", "P", "P", "P", "P", "P", "Al", "Al", "Al", "Al", "Al", "Al", "Al", "P", "P", "P", "P", "P", "P", "P", "Al", "Al", "Al", "Al", "Al", "Al", "Al", "P", "P", "P", "P", "P", "P", "P", "Al", "Al", "Al", "Al", "Al", "Al", "Al", "P", "P", "P", "P", "P", "P", "P", "Al", "Al", "Al", "Al", "Al", "Al", "Al", "P", "P", "P", "P", "P", "P", "P", "Al", "Al", "Al", "Al", "Al", "Al", "Al", "P", "P", "P", "P", "P", "P", "P", "Al", "Al", "Al", "Al", "Al", "Al", "Al", "Al", "Al", "Al", "Al", "Al", "Al", "Al", "Al", "Al", "Al", "Al", "Al", "Al", "Al", "Al", "Al", "Al", "Al", "Al", "Al", "Al", "Al", "Al", "Al", "Al", "Al", "Al", "Al", "Al", "Al", "Al", "Al", "Al", "Al", "Al", "Al", "Al", "Al", "Al", "Al", "Al", "Al", "Al", "Al", "Al", "Al", "Al", "Al", "Al", "Al", "Al", "Al", "Al", "Al", "Al", "Al", "Al", "Al", "Al", "Al"], "cartesian_positions_angstrom": [[-9.863, 5.314, -16.242], [-5.758, 8.125, -16.226], [-7.298, 10.465, -16.212], [-8.323, 2.972, -16.21], [-7.033, 5.545, -16.185], [-2.907, 8.361, -16.164], [-4.195, 5.784, -16.159], [-0.071, 8.625, -16.154], [-8.595, 7.869, -16.162], [-2.645, 3.488, -16.128], [-1.108, 1.175, -16.142], [1.479, 6.352, -16.157], [-1.364, 6.083, -16.143], [-5.494, 3.233, -16.148], [0.195, 3.746, -16.127], [-4.351, 7.397, -13.944], [-11.141, 4.408, -13.947], [-5.818, 9.765, -13.967], [-8.42, 4.602, -13.922], [-3.009, 9.972, -13.93], [-7.074, 7.171, -13.91], [-3.987, 2.47, -13.914], [-8.615, 9.538, -13.922], [0.104, 5.427, -13.887], [-1.122, 2.835, -13.815], [-2.757, 5.074, -13.804], [-9.87, 6.971, -13.8], [-5.609, 4.818, -13.801], [1.472, 7.978, -13.706], [-1.487, 7.695, -13.708], [-7.128, 3.94, -11.628], [-8.341, 7.682, -11.612], [3.227, 7.722, -11.625], [-4.282, 3.968, -11.6], [-3.215, 7.745, -11.61], [0.387, 3.78, -11.594], [-0.005, 7.727, -11.502], [-3.798, 9.701, -10.359], [-7.805, 9.656, -10.347], [-7.738, 5.806, -10.272], [-0.058, 1.869, -10.257], [-3.881, 2.012, -10.251], [-3.814, 5.87, -10.253], [0.017, 5.729, -10.234], [-5.797, 9.675, -9.008], [-9.687, 5.727, -8.909], [-5.793, 5.88, -8.906], [-5.808, 1.966, -8.871], [-1.959, 1.97, -8.86], [-1.915, 5.767, -8.853], [1.945, 5.778, -8.859], [-5.799, 7.795, -7.55], [-9.676, 3.814, -7.548], [-5.804, 3.92, -7.541], [-9.672, 7.686, -7.539], [-1.926, 7.743, -7.533], [1.924, 7.739, -7.528], [-1.935, 3.867, -7.474], [-0.003, -0.004, -6.159], [0.017, 3.865, -6.142], [-7.738, 3.869, -6.162], [-7.736, 7.739, -6.162], [-0.002, 7.739, -6.148], [-3.887, 3.873, -6.141], [-3.864, 7.744, -6.16], [0.0, 1.935, -4.788], [0.0, 5.804, -4.788], [-7.738, 5.804, -4.788], [-7.738, 9.673, -4.788], [-3.869, 1.935, -4.788], [-3.869, 5.804, -4.788], [-3.869, 9.673, -4.788], [-5.804, 9.673, -3.42], [-9.673, 5.804, -3.42], [-1.935, 9.673, -3.42], [-5.804, 5.804, -3.42], [1.935, 5.804, -3.42], [-1.935, 1.935, -3.42], [-1.935, 5.804, -3.42], [-9.673, 3.869, -2.052], [1.935, 3.869, -2.052], [-5.804, 3.869, -2.052], [-5.804, 7.738, -2.052], [1.935, 7.738, -2.052], [-1.935, 3.869, -2.052], [-1.935, 7.738, -2.052], [-3.869, 7.738, -0.684], [-7.738, 3.869, -0.684], [0.0, 7.738, -0.684], [-3.869, 3.869, -0.684], [-7.738, 7.738, -0.684], [0.0, 0.0, -0.684], [0.0, 3.869, -0.684], [-3.869, 9.673, 0.684], [-7.738, 5.804, 0.684], [-3.869, 1.935, 0.684], [-3.869, 5.804, 0.684], [-7.738, 9.673, 0.684], [0.0, 1.935, 0.684], [0.0, 5.804, 0.684], [-1.935, 5.804, 2.052], [-5.804, 1.935, 2.052], [1.935, 5.804, 2.052], [-1.935, 1.935, 2.052], [-5.804, 5.804, 2.052], [-5.804, 9.673, 2.052], [-9.673, 5.804, 2.052], [-1.935, 7.738, 3.42], [-5.804, 3.869, 3.42], [1.935, 7.738, 3.42], [-1.935, 3.869, 3.42], [-5.804, 7.738, 3.42], [-9.673, 3.869, 3.42], [1.935, 3.869, 3.42], [0.0, 3.869, 4.788], [0.0, 7.738, 4.788], [-7.738, 7.738, 4.788], [0.0, 0.0, 4.788], [-3.869, 3.869, 4.788], [-3.869, 7.738, 4.788], [-7.738, 3.869, 4.788], [0.006, 5.798, 6.176], [-3.909, 1.935, 6.166], [-7.743, 9.679, 6.178], [-0.0, 1.934, 6.137], [-3.846, 5.797, 6.165], [-3.893, 9.678, 6.163], [-7.703, 5.803, 6.168], [-1.945, 1.918, 7.488], [-9.664, 5.817, 7.493], [-5.81, 9.725, 7.547], [-1.924, 5.747, 7.546], [1.934, 5.813, 7.551], [-5.757, 5.805, 7.549], [-1.984, 9.673, 7.548], [-1.956, 7.69, 8.9], [-5.777, 7.783, 8.908], [1.91, 3.867, 8.898], [1.952, 7.753, 8.908], [-1.949, 3.801, 8.925], [-9.665, 3.927, 8.928], [-5.808, 3.87, 8.966], [-7.739, 7.352, 10.182], [-0.013, 8.128, 10.198], [-0.002, 3.311, 10.224], [-7.737, 4.502, 10.242], [-3.88, 3.245, 10.238], [0.004, 0.561, 10.239], [-3.859, 7.731, 10.328], [-10.324, 5.94, 12.423], [-6.196, 8.721, 12.436], [-8.988, 8.512, 12.44], [-1.511, 1.839, 12.437], [-4.342, 1.678, 12.446], [-1.782, 6.802, 12.472], [-7.503, 6.103, 12.461], [-3.308, 9.152, 12.458], [1.051, 6.994, 12.476], [-4.657, 6.411, 12.481], [-5.894, 3.897, 12.525], [-8.822, 3.59, 12.543], [-0.227, 4.508, 12.538], [-3.013, 4.22, 12.56], [-7.741, 11.015, 12.574], [-4.696, 8.139, 14.728], [-0.054, 1.181, 14.742], [0.979, 8.669, 14.754], [-7.536, 7.881, 14.752], [1.248, 3.753, 14.76], [-1.859, 8.422, 14.771], [-8.834, 5.304, 14.785], [-7.28, 2.99, 14.786], [-0.308, 6.112, 14.793], [-1.584, 3.498, 14.797], [-3.142, 5.844, 14.799], [-4.42, 3.249, 14.804], [-5.997, 5.567, 14.818], [2.508, 6.326, 14.829], [-6.25, 10.442, 14.835], [-4.494, 4.882, 17.065], [-3.201, 7.47, 17.061], [-6.038, 7.214, 17.071], [-8.885, 6.948, 17.079], [-5.79, 2.302, 17.093], [-4.75, 9.772, 17.077], [-7.607, 9.512, 17.074], [1.157, 5.382, 17.093], [-1.663, 5.132, 17.091], [-7.34, 4.62, 17.076], [-10.182, 4.365, 17.074], [2.462, 7.984, 17.066], [-0.367, 7.727, 17.073], [-0.11, 2.817, 17.068], [-2.952, 2.558, 17.092], [-4.556, 6.518, 19.351], [-3.264, 9.096, 19.375], [-6.128, 8.842, 19.372], [-8.961, 8.589, 19.391], [-5.845, 3.941, 19.375], [-8.695, 3.686, 19.358], [-7.675, 11.171, 19.369], [1.102, 7.033, 19.373], [-1.731, 6.774, 19.383], [-7.389, 6.271, 19.352], [-10.257, 6.009, 19.378], [-1.473, 1.88, 19.389], [-4.299, 1.62, 19.389], [-0.183, 4.455, 19.416], [-3.014, 4.193, 19.393]]}, "structure_relaxed_in_r2scan": {"lattice_angstrom": [[3.869, 7.738, 0.0], [-11.608, 3.869, 0.0], [1.181, 0.07, 37.813]], "species": ["Al", "Al", "Al", "Al", "Al", "Al", "Al", "Al", "Al", "Al", "Al", "Al", "Al", "Al", "Al", "Al", "Al", "Al", "Al", "Al", "Al", "Al", "Al", "Al", "Al", "Al", "Al", "Al", "Al", "Al", "Al", "Al", "Al", "Al", "Al", "Al", "Al", "P", "P", "P", "P", "P", "P", "P", "Al", "Al", "Al", "Al", "Al", "Al", "Al", "P", "P", "P", "P", "P", "P", "P", "Al", "Al", "Al", "Al", "Al", "Al", "Al", "P", "P", "P", "P", "P", "P", "P", "Al", "Al", "Al", "Al", "Al", "Al", "Al", "P", "P", "P", "P", "P", "P", "P", "Al", "Al", "Al", "Al", "Al", "Al", "Al", "P", "P", "P", "P", "P", "P", "P", "Al", "Al", "Al", "Al", "Al", "Al", "Al", "P", "P", "P", "P", "P", "P", "P", "Al", "Al", "Al", "Al", "Al", "Al", "Al", "P", "P", "P", "P", "P", "P", "P", "Al", "Al", "Al", "Al", "Al", "Al", "Al", "P", "P", "P", "P", "P", "P", "P", "Al", "Al", "Al", "Al", "Al", "Al", "Al", "Al", "Al", "Al", "Al", "Al", "Al", "Al", "Al", "Al", "Al", "Al", "Al", "Al", "Al", "Al", "Al", "Al", "Al", "Al", "Al", "Al", "Al", "Al", "Al", "Al", "Al", "Al", "Al", "Al", "Al", "Al", "Al", "Al", "Al", "Al", "Al", "Al", "Al", "Al", "Al", "Al", "Al", "Al", "Al", "Al", "Al", "Al", "Al", "Al", "Al", "Al", "Al", "Al", "Al", "Al", "Al", "Al", "Al", "Al", "Al"], "cartesian_positions_angstrom": [[-9.868, 5.292, -16.218], [-5.778, 8.087, -16.206], [-7.3, 10.441, -16.196], [-8.337, 2.943, -16.196], [-7.05, 5.513, -16.182], [-2.92, 8.335, -16.154], [-4.219, 5.758, -16.157], [-0.09, 8.586, -16.145], [-8.599, 7.841, -16.168], [-2.661, 3.474, -16.131], [-1.123, 1.141, -16.15], [1.469, 6.335, -16.169], [-1.379, 6.056, -16.152], [-5.503, 3.203, -16.15], [0.177, 3.728, -16.132], [-4.349, 7.403, -13.935], [-11.139, 4.378, -13.949], [-5.809, 9.761, -13.928], [-8.404, 4.583, -13.923], [-3.013, 9.956, -13.928], [-7.08, 7.175, -13.91], [-4.0, 2.482, -13.915], [-8.621, 9.519, -13.932], [0.116, 5.404, -13.905], [-1.142, 2.818, -13.821], [-2.75, 5.072, -13.824], [-9.885, 6.961, -13.816], [-5.599, 4.808, -13.804], [1.466, 7.97, -13.735], [-1.493, 7.666, -13.745], [-7.095, 3.951, -11.602], [-8.344, 7.695, -11.601], [3.219, 7.72, -11.616], [-4.279, 3.978, -11.572], [-3.187, 7.775, -11.598], [0.394, 3.805, -11.583], [-0.026, 7.748, -11.52], [-3.794, 9.718, -10.351], [-7.802, 9.659, -10.338], [-7.733, 5.816, -10.274], [-0.052, 1.876, -10.271], [-3.874, 2.011, -10.244], [-3.806, 5.891, -10.258], [0.024, 5.751, -10.237], [-5.797, 9.683, -9.007], [-9.686, 5.726, -8.918], [-5.785, 5.893, -8.914], [-5.803, 1.97, -8.87], [-1.946, 1.978, -8.867], [-1.911, 5.776, -8.863], [1.948, 5.788, -8.86], [-5.798, 7.802, -7.546], [-9.673, 3.821, -7.545], [-5.799, 3.928, -7.543], [-9.67, 7.689, -7.544], [-1.924, 7.746, -7.53], [1.929, 7.748, -7.526], [-1.93, 3.875, -7.477], [-0.0, -0.004, -6.164], [0.021, 3.866, -6.149], [-7.734, 3.871, -6.169], [-7.737, 7.739, -6.169], [0.001, 7.74, -6.153], [-3.884, 3.874, -6.149], [-3.864, 7.744, -6.165], [0.0, 1.935, -4.788], [0.0, 5.804, -4.788], [-7.738, 5.804, -4.788], [-7.738, 9.673, -4.788], [-3.869, 1.935, -4.788], [-3.869, 5.804, -4.788], [-3.869, 9.673, -4.788], [-5.804, 9.673, -3.42], [-9.673, 5.804, -3.42], [-1.935, 9.673, -3.42], [-5.804, 5.804, -3.42], [1.935, 5.804, -3.42], [-1.935, 1.935, -3.42], [-1.935, 5.804, -3.42], [-9.673, 3.869, -2.052], [1.935, 3.869, -2.052], [-5.804, 3.869, -2.052], [-5.804, 7.738, -2.052], [1.935, 7.738, -2.052], [-1.935, 3.869, -2.052], [-1.935, 7.738, -2.052], [-3.869, 7.738, -0.684], [-7.738, 3.869, -0.684], [0.0, 7.738, -0.684], [-3.869, 3.869, -0.684], [-7.738, 7.738, -0.684], [0.0, 0.0, -0.684], [0.0, 3.869, -0.684], [-3.869, 9.673, 0.684], [-7.738, 5.804, 0.684], [-3.869, 1.935, 0.684], [-3.869, 5.804, 0.684], [-7.738, 9.673, 0.684], [0.0, 1.935, 0.684], [0.0, 5.804, 0.684], [-1.935, 5.804, 2.052], [-5.804, 1.935, 2.052], [1.935, 5.804, 2.052], [-1.935, 1.935, 2.052], [-5.804, 5.804, 2.052], [-5.804, 9.673, 2.052], [-9.673, 5.804, 2.052], [-1.935, 7.738, 3.42], [-5.804, 3.869, 3.42], [1.935, 7.738, 3.42], [-1.935, 3.869, 3.42], [-5.804, 7.738, 3.42], [-9.673, 3.869, 3.42], [1.935, 3.869, 3.42], [0.0, 3.869, 4.788], [0.0, 7.738, 4.788], [-7.738, 7.738, 4.788], [0.0, 0.0, 4.788], [-3.869, 3.869, 4.788], [-3.869, 7.738, 4.788], [-7.738, 3.869, 4.788], [-0.007, 5.798, 6.172], [-3.917, 1.934, 6.163], [-7.75, 9.676, 6.177], [-0.009, 1.933, 6.14], [-3.849, 5.799, 6.156], [-3.903, 9.676, 6.154], [-7.707, 5.805, 6.163], [-1.96, 1.916, 7.496], [-9.668, 5.807, 7.495], [-5.816, 9.713, 7.55], [-1.937, 5.752, 7.552], [1.919, 5.801, 7.549], [-5.757, 5.804, 7.543], [-2.0, 9.674, 7.543], [-1.978, 7.702, 8.902], [-5.784, 7.766, 8.911], [1.888, 3.853, 8.897], [1.936, 7.742, 8.907], [-1.975, 3.803, 8.928], [-9.661, 3.916, 8.921], [-5.826, 3.874, 8.945], [-7.76, 7.359, 10.172], [-0.03, 8.144, 10.178], [-0.034, 3.284, 10.211], [-7.74, 4.523, 10.231], [-3.916, 3.248, 10.229], [0.0, 0.558, 10.204], [-3.874, 7.757, 10.33], [-10.309, 5.953, 12.448], [-6.186, 8.746, 12.435], [-8.998, 8.523, 12.444], [-1.515, 1.842, 12.445], [-4.33, 1.67, 12.455], [-1.792, 6.78, 12.448], [-7.486, 6.149, 12.468], [-3.313, 9.148, 12.495], [1.06, 7.003, 12.494], [-4.656, 6.436, 12.526], [-5.9, 3.9, 12.514], [-8.815, 3.601, 12.546], [-0.22, 4.497, 12.537], [-3.013, 4.235, 12.548], [-7.732, 11.041, 12.561], [-4.693, 8.134, 14.758], [-0.053, 1.181, 14.745], [0.995, 8.66, 14.772], [-7.53, 7.878, 14.747], [1.245, 3.758, 14.779], [-1.845, 8.402, 14.769], [-8.837, 5.294, 14.785], [-7.278, 2.986, 14.797], [-0.308, 6.1, 14.794], [-1.582, 3.495, 14.798], [-3.135, 5.837, 14.791], [-4.421, 3.247, 14.793], [-6.0, 5.548, 14.812], [2.521, 6.328, 14.816], [-6.242, 10.452, 14.817], [-4.49, 4.878, 17.054], [-3.195, 7.475, 17.049], [-6.036, 7.217, 17.047], [-8.881, 6.96, 17.053], [-5.792, 2.318, 17.074], [-4.752, 9.782, 17.05], [-7.594, 9.517, 17.068], [1.169, 5.391, 17.092], [-1.657, 5.134, 17.082], [-7.346, 4.623, 17.074], [-10.176, 4.364, 17.064], [2.48, 7.976, 17.064], [-0.358, 7.721, 17.061], [-0.098, 2.829, 17.056], [-2.939, 2.569, 17.081], [-4.532, 6.52, 19.334], [-3.245, 9.102, 19.356], [-6.091, 8.846, 19.352], [-8.914, 8.592, 19.381], [-5.815, 3.946, 19.361], [-8.664, 3.695, 19.343], [-7.625, 11.175, 19.356], [1.141, 7.035, 19.357], [-1.706, 6.787, 19.365], [-7.373, 6.275, 19.345], [-10.228, 6.021, 19.366], [-1.441, 1.879, 19.379], [-4.27, 1.615, 19.382], [-0.145, 4.461, 19.394], [-2.982, 4.196, 19.374]]}}, {"contact_face": "(110)", "contact_strains_percent": [2.8, -3.1], "area_angstrom2": 89.8, "formula": "Al124P48", "electron_barrier_eV": 0.62, "hole_barrier_eV": 1.64, "interface_energy_J_per_m2": 1.11, "rough_electron_barriers_at_the_semiconductors_upper_and_lower_faces_from_the_field_in_its_middle_eV": [0.56, 0.68], "k_mesh": [4, 2, 1], "largest_force_eV_per_angstrom": 0.04, "relaxation_settled": true, "thickest_mixed_layer_angstrom": 0.0, "contact_atoms": 70, "contact_atoms_over_3.6_angstrom_from_the_semiconductors": 48, "structure_from_the_learned_potential": {"lattice_angstrom": [[7.738, 0.0, 0.0], [0.0, 11.608, 0.0], [1.941, -2.413, 36.968]], "species": ["Al", "Al", "Al", "Al", "Al", "Al", "Al", "Al", "Al", "Al", "Al", "Al", "Al", "Al", "Al", "Al", "Al", "Al", "Al", "Al", "Al", "Al", "Al", "Al", "Al", "Al", "Al", "Al", "P", "P", "P", "P", "P", "P", "Al", "Al", "Al", "Al", "Al", "Al", "P", "P", "P", "P", "P", "P", "Al", "Al", "Al", "Al", "Al", "Al", "P", "P", "P", "P", "P", "P", "Al", "Al", "Al", "Al", "Al", "Al", "P", "P", "P", "P", "P", "P", "Al", "Al", "Al", "Al", "Al", "Al", "P", "P", "P", "P", "P", "P", "Al", "Al", "Al", "Al", "Al", "Al", "P", "P", "P", "P", "P", "P", "Al", "Al", "Al", "Al", "Al", "Al", "P", "P", "P", "P", "P", "P", "Al", "Al", "Al", "Al", "Al", "Al", "P", "P", "P", "P", "P", "P", "Al", "Al", "Al", "Al", "Al", "Al", "Al", "Al", "Al", "Al", "Al", "Al", "Al", "Al", "Al", "Al", "Al", "Al", "Al", "Al", "Al", "Al", "Al", "Al", "Al", "Al", "Al", "Al", "Al", "Al", "Al", "Al", "Al", "Al", "Al", "Al", "Al", "Al", "Al", "Al", "Al", "Al", "Al", "Al", "Al", "Al", "Al", "Al", "Al", "Al", "Al", "Al", "Al", "Al"], "cartesian_positions_angstrom": [[5.8, 7.749, -16.066], [1.931, 7.749, -16.066], [1.932, 10.726, -16.018], [5.801, 10.726, -16.018], [1.93, 4.783, -16.017], [5.8, 4.783, -16.017], [1.932, 1.95, -16.01], [5.801, 1.95, -16.01], [3.866, 6.295, -14.615], [-0.003, 6.295, -14.615], [-0.003, 9.21, -14.62], [3.866, 9.21, -14.62], [-0.001, 0.577, -14.536], [3.868, 0.577, -14.536], [3.868, 3.324, -14.531], [-0.001, 3.324, -14.531], [5.802, 7.753, -13.332], [1.932, 7.753, -13.332], [5.803, 10.665, -13.327], [1.934, 10.665, -13.327], [5.804, 4.839, -13.321], [1.934, 4.839, -13.321], [-0.002, 11.562, -11.715], [3.867, 11.561, -11.715], [-0.0, 3.92, -11.715], [3.869, 3.92, -11.715], [-0.002, 7.735, -11.558], [3.867, 7.735, -11.558], [0.002, 1.938, -10.387], [3.871, 1.938, -10.387], [0.001, 9.693, -10.224], [-0.001, 5.786, -10.219], [3.868, 5.786, -10.219], [3.87, 9.693, -10.224], [1.936, 1.936, -8.96], [5.806, 1.936, -8.96], [5.804, 9.683, -8.859], [1.935, 9.683, -8.859], [5.803, 5.797, -8.855], [1.934, 5.796, -8.855], [5.804, 3.838, -7.541], [1.935, 3.838, -7.54], [5.804, 0.032, -7.542], [1.935, 0.032, -7.542], [1.934, 7.74, -7.51], [5.804, 7.74, -7.51], [3.87, 0.01, -6.155], [3.87, 3.86, -6.154], [3.869, 7.739, -6.141], [0.001, 0.01, -6.155], [0.0, 3.86, -6.154], [0.0, 7.739, -6.141], [3.869, 1.935, -4.788], [3.869, 5.804, -4.788], [3.869, 9.673, -4.788], [0.0, 1.935, -4.788], [0.0, 5.804, -4.788], [0.0, 9.673, -4.788], [5.804, 9.673, -3.42], [5.804, 1.935, -3.42], [5.804, 5.804, -3.42], [1.935, 9.673, -3.42], [1.935, 1.935, -3.42], [1.935, 5.804, -3.42], [5.804, 11.608, -2.052], [5.804, 3.869, -2.052], [5.804, 7.738, -2.052], [1.935, 11.608, -2.052], [1.935, 3.869, -2.052], [1.935, 7.738, -2.052], [0.0, 7.738, -0.684], [0.0, 0.0, -0.684], [0.0, 3.869, -0.684], [3.869, 7.738, -0.684], [3.869, 0.0, -0.684], [3.869, 3.869, -0.684], [0.0, 9.673, 0.684], [0.0, 1.935, 0.684], [0.0, 5.804, 0.684], [3.869, 9.673, 0.684], [3.869, 1.935, 0.684], [3.869, 5.804, 0.684], [1.935, 5.804, 2.052], [1.935, 9.673, 2.052], [1.935, 1.935, 2.052], [5.804, 5.804, 2.052], [5.804, 9.673, 2.052], [5.804, 1.935, 2.052], [1.935, 7.738, 3.42], [1.935, 11.608, 3.42], [1.935, 3.869, 3.42], [5.804, 7.738, 3.42], [5.804, 11.608, 3.42], [5.804, 3.869, 3.42], [3.869, 3.869, 4.788], [3.869, 7.738, 4.788], [3.869, 0.0, 4.788], [7.738, 3.869, 4.788], [7.738, 7.738, 4.788], [7.738, 0.0, 4.788], [3.868, 5.806, 6.131], [3.868, 9.672, 6.245], [3.869, 1.931, 6.131], [7.737, 5.806, 6.131], [7.738, 9.672, 6.245], [7.738, 1.931, 6.131], [1.935, 1.926, 7.472], [5.803, 5.813, 7.472], [5.804, 1.926, 7.472], [1.934, 5.814, 7.472], [1.934, 9.673, 7.647], [5.803, 9.673, 7.647], [1.932, 3.87, 8.813], [5.801, 3.87, 8.813], [1.933, 7.642, 8.977], [5.803, 0.095, 8.976], [1.934, 0.095, 8.976], [5.802, 7.642, 8.977], [7.736, 3.855, 10.15], [3.867, 3.855, 10.15], [-0.001, 7.096, 10.265], [3.869, 0.643, 10.262], [7.739, 0.643, 10.262], [3.868, 7.096, 10.265], [3.865, 5.348, 12.364], [7.734, 5.348, 12.364], [3.867, 2.382, 12.369], [7.736, 2.382, 12.369], [3.867, 8.29, 12.56], [7.736, 8.29, 12.56], [3.869, 11.064, 12.562], [7.739, 11.064, 12.562], [1.932, 3.868, 13.72], [5.801, 3.868, 13.72], [1.932, 6.729, 13.797], [5.801, 6.729, 13.797], [5.803, 1.013, 13.802], [1.934, 1.013, 13.802], [1.934, 9.677, 13.889], [5.803, 9.677, 13.889], [7.736, 5.296, 15.251], [3.867, 5.296, 15.251], [7.737, 2.451, 15.258], [3.868, 2.451, 15.258], [3.869, 8.198, 15.3], [7.738, 8.198, 15.3], [7.738, 11.161, 15.302], [3.869, 11.161, 15.302], [5.804, 9.686, 16.672], [1.934, 9.686, 16.672], [5.803, 0.991, 16.665], [1.934, 0.992, 16.666], [5.803, 3.882, 16.666], [1.934, 3.882, 16.666], [5.803, 6.76, 16.655], [1.934, 6.76, 16.655], [3.87, 11.143, 18.107], [7.739, 11.143, 18.107], [3.87, 2.433, 18.09], [7.739, 2.433, 18.09], [3.869, 5.333, 18.096], [7.738, 5.333, 18.096], [3.87, 8.231, 18.099], [7.739, 8.231, 18.099], [1.936, 0.988, 19.531], [5.805, 0.988, 19.531], [1.936, 3.871, 19.529], [5.805, 3.871, 19.529], [1.936, 6.801, 19.535], [5.805, 6.801, 19.535], [1.936, 9.687, 19.533], [5.805, 9.687, 19.533]]}, "structure_relaxed_in_r2scan": {"lattice_angstrom": [[7.738, 0.0, 0.0], [0.0, 11.608, 0.0], [1.936, -2.41, 37.008]], "species": ["Al", "Al", "Al", "Al", "Al", "Al", "Al", "Al", "Al", "Al", "Al", "Al", "Al", "Al", "Al", "Al", "Al", "Al", "Al", "Al", "Al", "Al", "Al", "Al", "Al", "Al", "Al", "Al", "P", "P", "P", "P", "P", "P", "Al", "Al", "Al", "Al", "Al", "Al", "P", "P", "P", "P", "P", "P", "Al", "Al", "Al", "Al", "Al", "Al", "P", "P", "P", "P", "P", "P", "Al", "Al", "Al", "Al", "Al", "Al", "P", "P", "P", "P", "P", "P", "Al", "Al", "Al", "Al", "Al", "Al", "P", "P", "P", "P", "P", "P", "Al", "Al", "Al", "Al", "Al", "Al", "P", "P", "P", "P", "P", "P", "Al", "Al", "Al", "Al", "Al", "Al", "P", "P", "P", "P", "P", "P", "Al", "Al", "Al", "Al", "Al", "Al", "P", "P", "P", "P", "P", "P", "Al", "Al", "Al", "Al", "Al", "Al", "Al", "Al", "Al", "Al", "Al", "Al", "Al", "Al", "Al", "Al", "Al", "Al", "Al", "Al", "Al", "Al", "Al", "Al", "Al", "Al", "Al", "Al", "Al", "Al", "Al", "Al", "Al", "Al", "Al", "Al", "Al", "Al", "Al", "Al", "Al", "Al", "Al", "Al", "Al", "Al", "Al", "Al", "Al", "Al", "Al", "Al", "Al", "Al"], "cartesian_positions_angstrom": [[5.802, 7.745, -16.084], [1.932, 7.745, -16.084], [1.933, 10.728, -16.004], [5.802, 10.728, -16.004], [1.933, 4.749, -16.016], [5.802, 4.749, -16.016], [1.933, 1.939, -15.995], [5.802, 1.939, -15.995], [3.868, 6.29, -14.628], [-0.002, 6.29, -14.628], [-0.002, 9.191, -14.607], [3.868, 9.191, -14.607], [-0.002, 0.568, -14.506], [3.868, 0.568, -14.506], [3.868, 3.308, -14.499], [-0.002, 3.308, -14.499], [5.802, 7.726, -13.341], [1.933, 7.726, -13.341], [5.802, 10.638, -13.337], [1.933, 10.638, -13.337], [5.802, 4.853, -13.341], [1.933, 4.853, -13.341], [-0.001, 11.573, -11.725], [3.868, 11.573, -11.725], [-0.001, 3.93, -11.72], [3.868, 3.93, -11.72], [-0.001, 7.737, -11.557], [3.868, 7.737, -11.557], [-0.0, 1.944, -10.397], [3.869, 1.944, -10.397], [-0.0, 9.7, -10.236], [-0.0, 5.786, -10.218], [3.869, 5.786, -10.218], [3.869, 9.7, -10.236], [1.935, 1.938, -8.98], [5.804, 1.938, -8.98], [5.804, 9.684, -8.873], [1.934, 9.684, -8.873], [5.804, 5.799, -8.859], [1.934, 5.799, -8.859], [5.804, 3.838, -7.541], [1.934, 3.838, -7.541], [5.804, 0.033, -7.547], [1.935, 0.033, -7.547], [1.934, 7.744, -7.51], [5.804, 7.744, -7.51], [3.869, 0.01, -6.168], [3.869, 3.859, -6.166], [3.869, 7.74, -6.15], [0.0, 0.01, -6.168], [-0.0, 3.859, -6.166], [-0.0, 7.74, -6.15], [3.869, 1.935, -4.788], [3.869, 5.804, -4.788], [3.869, 9.673, -4.788], [0.0, 1.935, -4.788], [0.0, 5.804, -4.788], [0.0, 9.673, -4.788], [5.804, 9.673, -3.42], [5.804, 1.935, -3.42], [5.804, 5.804, -3.42], [1.935, 9.673, -3.42], [1.935, 1.935, -3.42], [1.935, 5.804, -3.42], [5.804, 11.608, -2.052], [5.804, 3.869, -2.052], [5.804, 7.738, -2.052], [1.935, 11.608, -2.052], [1.935, 3.869, -2.052], [1.935, 7.738, -2.052], [0.0, 7.738, -0.684], [0.0, 0.0, -0.684], [0.0, 3.869, -0.684], [3.869, 7.738, -0.684], [3.869, 0.0, -0.684], [3.869, 3.869, -0.684], [0.0, 9.673, 0.684], [0.0, 1.935, 0.684], [0.0, 5.804, 0.684], [3.869, 9.673, 0.684], [3.869, 1.935, 0.684], [3.869, 5.804, 0.684], [1.935, 5.804, 2.052], [1.935, 9.673, 2.052], [1.935, 1.935, 2.052], [5.804, 5.804, 2.052], [5.804, 9.673, 2.052], [5.804, 1.935, 2.052], [1.935, 7.738, 3.42], [1.935, 11.608, 3.42], [1.935, 3.869, 3.42], [5.804, 7.738, 3.42], [5.804, 11.608, 3.42], [5.804, 3.869, 3.42], [3.869, 3.869, 4.788], [3.869, 7.738, 4.788], [3.869, 0.0, 4.788], [7.738, 3.869, 4.788], [7.738, 7.738, 4.788], [7.738, 0.0, 4.788], [3.868, 5.803, 6.129], [3.869, 9.67, 6.224], [3.869, 1.937, 6.126], [7.738, 5.803, 6.129], [7.738, 9.67, 6.224], [7.738, 1.937, 6.126], [1.934, 1.93, 7.473], [5.803, 5.81, 7.479], [5.803, 1.93, 7.473], [1.934, 5.81, 7.479], [1.934, 9.667, 7.632], [5.803, 9.667, 7.632], [1.933, 3.868, 8.82], [5.803, 3.868, 8.82], [1.933, 7.646, 8.962], [5.803, 0.088, 8.938], [1.934, 0.088, 8.938], [5.802, 7.646, 8.962], [7.737, 3.88, 10.18], [3.868, 3.88, 10.18], [-0.002, 7.126, 10.258], [3.868, 0.577, 10.238], [7.737, 0.577, 10.238], [3.868, 7.126, 10.258], [3.867, 5.368, 12.415], [7.736, 5.368, 12.415], [3.867, 2.349, 12.376], [7.736, 2.349, 12.376], [3.868, 8.295, 12.555], [7.737, 8.295, 12.555], [3.868, 11.058, 12.531], [7.737, 11.058, 12.531], [1.933, 3.863, 13.738], [5.802, 3.863, 13.738], [1.933, 6.769, 13.837], [5.802, 6.769, 13.837], [5.802, 0.99, 13.796], [1.933, 0.99, 13.796], [1.933, 9.692, 13.868], [5.802, 9.692, 13.868], [7.737, 5.29, 15.246], [3.868, 5.29, 15.246], [7.737, 2.439, 15.239], [3.868, 2.439, 15.239], [3.868, 8.241, 15.309], [7.737, 8.241, 15.309], [7.737, 11.151, 15.293], [3.868, 11.151, 15.293], [5.803, 9.704, 16.72], [1.934, 9.704, 16.72], [5.803, 0.974, 16.675], [1.934, 0.974, 16.675], [5.803, 3.872, 16.676], [1.934, 3.872, 16.676], [5.803, 6.791, 16.677], [1.934, 6.791, 16.677], [3.869, 11.133, 18.132], [7.738, 11.133, 18.132], [3.868, 2.406, 18.09], [7.738, 2.406, 18.09], [3.869, 5.332, 18.091], [7.738, 5.332, 18.091], [3.869, 8.264, 18.124], [7.738, 8.264, 18.124], [1.934, 0.944, 19.566], [5.804, 0.944, 19.566], [1.934, 3.85, 19.534], [5.803, 3.85, 19.534], [1.934, 6.827, 19.562], [5.803, 6.827, 19.562], [1.935, 9.721, 19.587], [5.804, 9.721, 19.587]]}}, {"contact_face": "(100)", "contact_strains_percent": [2.1, 2.1], "area_angstrom2": 74.9, "formula": "Al101P40", "electron_barrier_eV": 0.65, "hole_barrier_eV": 1.61, "interface_energy_J_per_m2": 1.21, "rough_electron_barriers_at_the_semiconductors_upper_and_lower_faces_from_the_field_in_its_middle_eV": [0.93, 0.38], "k_mesh": [4, 4, 1], "largest_force_eV_per_angstrom": 0.048, "relaxation_settled": true, "thickest_mixed_layer_angstrom": 0.0, "contact_atoms": 60, "contact_atoms_over_3.6_angstrom_from_the_semiconductors": 41, "structure_from_the_learned_potential": {"lattice_angstrom": [[3.869, 7.738, 0.0], [-7.738, 3.869, 0.0], [1.593, -3.856, 36.155]], "species": ["Al", "Al", "Al", "Al", "Al", "Al", "Al", "Al", "Al", "Al", "Al", "Al", "Al", "Al", "Al", "Al", "P", "P", "P", "P", "P", "Al", "Al", "Al", "Al", "Al", "P", "P", "P", "P", "P", "Al", "Al", "Al", "Al", "Al", "P", "P", "P", "P", "P", "Al", "Al", "Al", "Al", "Al", "P", "P", "P", "P", "P", "Al", "Al", "Al", "Al", "Al", "P", "P", "P", "P", "P", "Al", "Al", "Al", "Al", "Al", "P", "P", "P", "P", "P", "Al", "Al", "Al", "Al", "Al", "P", "P", "P", "P", "P", "Al", "Al", "Al", "Al", "Al", "P", "P", "P", "P", "P", "Al", "Al", "Al", "Al", "Al", "Al", "Al", "Al", "Al", "Al", "Al", "Al", "Al", "Al", "Al", "Al", "Al", "Al", "Al", "Al", "Al", "Al", "Al", "Al", "Al", "Al", "Al", "Al", "Al", "Al", "Al", "Al", "Al", "Al", "Al", "Al", "Al", "Al", "Al", "Al", "Al", "Al", "Al", "Al", "Al", "Al", "Al", "Al", "Al", "Al"], "cartesian_positions_angstrom": [[-4.108, 4.543, -14.044], [-4.188, 10.978, -14.033], [0.828, 8.32, -14.052], [-0.316, 5.744, -13.939], [-6.763, 5.783, -13.871], [-2.781, 7.108, -13.982], [-1.634, 3.206, -13.857], [-1.622, 9.743, -13.845], [-5.41, 8.267, -13.715], [1.824, 6.452, -12.049], [0.194, 3.841, -11.902], [-0.765, 7.765, -11.865], [-1.784, 1.409, -11.883], [-3.586, 7.743, -11.594], [-4.457, 3.861, -11.572], [-7.07, 3.857, -11.612], [0.007, 5.8, -10.38], [0.043, 9.622, -10.358], [-3.882, 5.793, -10.269], [-3.901, 9.697, -10.266], [0.003, 1.99, -10.268], [-1.933, 5.787, -8.93], [1.889, 5.812, -8.878], [-1.918, 9.662, -8.908], [-5.774, 5.819, -8.864], [-1.944, 1.946, -8.85], [-1.919, 7.721, -7.552], [-5.8, 3.863, -7.537], [-1.932, 3.885, -7.521], [1.932, 7.741, -7.521], [1.922, 3.884, -7.514], [-0.004, 7.739, -6.143], [-3.872, 3.873, -6.143], [-3.86, 7.739, -6.154], [0.006, -0.004, -6.147], [-0.003, 3.869, -6.134], [0.0, 9.673, -4.788], [-3.869, 5.804, -4.788], [-3.869, 9.673, -4.788], [0.0, 1.935, -4.788], [0.0, 5.804, -4.788], [1.935, 5.804, -3.42], [-1.935, 1.935, -3.42], [-1.935, 5.804, -3.42], [-1.935, 9.673, -3.42], [-5.804, 5.804, -3.42], [1.935, 7.738, -2.052], [-1.935, 3.869, -2.052], [-1.935, 7.738, -2.052], [-5.804, 3.869, -2.052], [1.935, 3.869, -2.052], [-3.869, 7.738, -0.684], [0.0, 0.0, -0.684], [0.0, 3.869, -0.684], [0.0, 7.738, -0.684], [-3.869, 3.869, -0.684], [-3.869, 9.673, 0.684], [0.0, 1.935, 0.684], [0.0, 5.804, 0.684], [-3.869, 1.935, 0.684], [-3.869, 5.804, 0.684], [-1.935, 5.804, 2.052], [-1.935, 9.673, 2.052], [-5.804, 5.804, 2.052], [1.935, 5.804, 2.052], [-1.935, 1.935, 2.052], [-1.935, 7.738, 3.42], [-5.804, 3.869, 3.42], [1.935, 3.869, 3.42], [1.935, 7.738, 3.42], [-1.935, 3.869, 3.42], [0.0, 3.869, 4.788], [0.0, 7.738, 4.788], [-3.869, 3.869, 4.788], [-3.869, 7.738, 4.788], [0.0, 0.0, 4.788], [-0.001, 5.804, 6.148], [-3.85, 1.935, 6.172], [-3.912, 5.797, 6.158], [-3.828, 9.679, 6.158], [-0.018, 1.934, 6.172], [1.959, 5.818, 7.488], [-1.961, 5.791, 7.488], [-1.895, 9.698, 7.555], [-5.843, 5.778, 7.557], [-1.933, 1.936, 7.57], [1.908, 3.89, 8.866], [-1.911, 7.718, 8.866], [-1.983, 3.893, 8.922], [1.981, 7.717, 8.92], [-5.808, 3.867, 9.002], [0.026, 7.141, 10.156], [-0.028, 4.471, 10.16], [-3.871, 7.741, 10.182], [-3.854, 4.204, 10.414], [-3.893, 11.252, 10.414], [-4.413, 6.291, 12.344], [-3.336, 9.183, 12.347], [1.814, 6.436, 12.392], [-1.83, 5.155, 12.393], [-3.232, 2.583, 12.456], [-0.654, 1.271, 12.454], [-5.811, 3.869, 12.475], [0.681, 3.783, 12.572], [-0.697, 7.813, 12.57], [-5.127, 8.377, 14.352], [-2.626, 7.101, 14.351], [-6.434, 5.769, 14.402], [1.296, 8.377, 14.404], [-1.31, 3.226, 14.406], [-1.317, 9.705, 14.397], [-3.85, 4.506, 14.412], [-0.008, 5.804, 14.418], [-3.902, 10.971, 14.414], [1.932, 6.437, 16.345], [-3.226, 9.025, 16.356], [-0.659, 7.744, 16.35], [0.644, 3.868, 16.353], [-4.518, 6.446, 16.351], [-1.946, 5.171, 16.341], [-0.639, 1.297, 16.362], [-5.807, 3.86, 16.372], [-3.247, 2.567, 16.361], [-5.15, 8.373, 18.315], [-2.589, 7.092, 18.318], [-0.017, 5.813, 18.322], [-6.434, 5.797, 18.3], [-3.87, 4.504, 18.33], [-1.306, 3.217, 18.303], [-3.874, 10.97, 18.328], [-1.304, 9.669, 18.339], [1.276, 8.391, 18.311], [-4.528, 6.399, 20.289], [-1.947, 5.152, 20.299], [0.61, 3.872, 20.205], [-5.789, 3.856, 20.318], [-3.229, 2.612, 20.304], [-0.618, 1.273, 20.25], [-3.241, 9.061, 20.29], [-0.634, 7.754, 20.274], [1.917, 6.455, 20.262]]}, "structure_relaxed_in_r2scan": {"lattice_angstrom": [[3.869, 7.738, 0.0], [-7.738, 3.869, 0.0], [1.548, -3.82, 36.106]], "species": ["Al", "Al", "Al", "Al", "Al", "Al", "Al", "Al", "Al", "Al", "Al", "Al", "Al", "Al", "Al", "Al", "P", "P", "P", "P", "P", "Al", "Al", "Al", "Al", "Al", "P", "P", "P", "P", "P", "Al", "Al", "Al", "Al", "Al", "P", "P", "P", "P", "P", "Al", "Al", "Al", "Al", "Al", "P", "P", "P", "P", "P", "Al", "Al", "Al", "Al", "Al", "P", "P", "P", "P", "P", "Al", "Al", "Al", "Al", "Al", "P", "P", "P", "P", "P", "Al", "Al", "Al", "Al", "Al", "P", "P", "P", "P", "P", "Al", "Al", "Al", "Al", "Al", "P", "P", "P", "P", "P", "Al", "Al", "Al", "Al", "Al", "Al", "Al", "Al", "Al", "Al", "Al", "Al", "Al", "Al", "Al", "Al", "Al", "Al", "Al", "Al", "Al", "Al", "Al", "Al", "Al", "Al", "Al", "Al", "Al", "Al", "Al", "Al", "Al", "Al", "Al", "Al", "Al", "Al", "Al", "Al", "Al", "Al", "Al", "Al", "Al", "Al", "Al", "Al", "Al", "Al"], "cartesian_positions_angstrom": [[-4.091, 4.499, -14.054], [-4.134, 10.92, -14.029], [0.882, 8.334, -14.071], [-0.298, 5.736, -13.964], [-6.752, 5.753, -13.874], [-2.796, 7.064, -13.966], [-1.601, 3.176, -13.877], [-1.578, 9.707, -13.865], [-5.396, 8.262, -13.724], [1.815, 6.462, -12.081], [0.2, 3.852, -11.911], [-0.746, 7.753, -11.874], [-1.796, 1.401, -11.874], [-3.632, 7.759, -11.606], [-4.455, 3.882, -11.565], [-7.071, 3.859, -11.6], [-0.013, 5.781, -10.373], [0.027, 9.625, -10.363], [-3.883, 5.809, -10.27], [-3.888, 9.697, -10.25], [-0.004, 2.014, -10.272], [-1.945, 5.788, -8.93], [1.884, 5.81, -8.892], [-1.915, 9.665, -8.9], [-5.772, 5.821, -8.876], [-1.949, 1.954, -8.856], [-1.922, 7.723, -7.548], [-5.802, 3.866, -7.539], [-1.94, 3.886, -7.517], [1.93, 7.741, -7.53], [1.92, 3.883, -7.516], [-0.004, 7.738, -6.154], [-3.876, 3.873, -6.151], [-3.862, 7.741, -6.164], [0.003, -0.003, -6.158], [-0.005, 3.87, -6.145], [0.0, 9.673, -4.788], [-3.869, 5.804, -4.788], [-3.869, 9.673, -4.788], [0.0, 1.935, -4.788], [0.0, 5.804, -4.788], [1.935, 5.804, -3.42], [-1.935, 1.935, -3.42], [-1.935, 5.804, -3.42], [-1.935, 9.673, -3.42], [-5.804, 5.804, -3.42], [1.935, 7.738, -2.052], [-1.935, 3.869, -2.052], [-1.935, 7.738, -2.052], [-5.804, 3.869, -2.052], [1.935, 3.869, -2.052], [-3.869, 7.738, -0.684], [0.0, 0.0, -0.684], [0.0, 3.869, -0.684], [0.0, 7.738, -0.684], [-3.869, 3.869, -0.684], [-3.869, 9.673, 0.684], [0.0, 1.935, 0.684], [0.0, 5.804, 0.684], [-3.869, 1.935, 0.684], [-3.869, 5.804, 0.684], [-1.935, 5.804, 2.052], [-1.935, 9.673, 2.052], [-5.804, 5.804, 2.052], [1.935, 5.804, 2.052], [-1.935, 1.935, 2.052], [-1.935, 7.738, 3.42], [-5.804, 3.869, 3.42], [1.935, 3.869, 3.42], [1.935, 7.738, 3.42], [-1.935, 3.869, 3.42], [0.0, 3.869, 4.788], [0.0, 7.738, 4.788], [-3.869, 3.869, 4.788], [-3.869, 7.738, 4.788], [0.0, 0.0, 4.788], [0.002, 5.804, 6.15], [-3.844, 1.934, 6.167], [-3.91, 5.796, 6.154], [-3.819, 9.68, 6.151], [-0.017, 1.936, 6.165], [1.972, 5.827, 7.487], [-1.963, 5.781, 7.495], [-1.888, 9.702, 7.556], [-5.843, 5.773, 7.555], [-1.929, 1.938, 7.576], [1.924, 3.894, 8.842], [-1.906, 7.717, 8.854], [-1.979, 3.891, 8.938], [2.0, 7.719, 8.926], [-5.8, 3.868, 9.0], [0.032, 7.148, 10.14], [0.001, 4.471, 10.141], [-3.864, 7.732, 10.164], [-3.858, 4.206, 10.425], [-3.875, 11.261, 10.428], [-4.435, 6.326, 12.351], [-3.308, 9.133, 12.367], [1.855, 6.44, 12.4], [-1.863, 5.134, 12.43], [-3.228, 2.581, 12.5], [-0.652, 1.28, 12.492], [-5.808, 3.868, 12.491], [0.666, 3.796, 12.562], [-0.654, 7.785, 12.578], [-5.136, 8.362, 14.367], [-2.621, 7.087, 14.364], [-6.444, 5.786, 14.405], [1.296, 8.377, 14.426], [-1.305, 3.229, 14.427], [-1.308, 9.688, 14.406], [-3.875, 4.506, 14.421], [0.003, 5.8, 14.403], [-3.882, 10.969, 14.426], [1.93, 6.429, 16.299], [-3.228, 9.012, 16.304], [-0.668, 7.746, 16.305], [0.637, 3.866, 16.309], [-4.529, 6.458, 16.305], [-1.953, 5.174, 16.296], [-0.642, 1.292, 16.313], [-5.811, 3.866, 16.318], [-3.243, 2.578, 16.31], [-5.159, 8.354, 18.338], [-2.601, 7.111, 18.335], [-0.029, 5.814, 18.333], [-6.452, 5.814, 18.296], [-3.876, 4.517, 18.342], [-1.3, 3.23, 18.343], [-3.875, 10.981, 18.33], [-1.308, 9.676, 18.335], [1.26, 8.405, 18.355], [-4.537, 6.396, 20.264], [-1.967, 5.149, 20.265], [0.607, 3.88, 20.197], [-5.811, 3.874, 20.269], [-3.264, 2.617, 20.269], [-0.623, 1.287, 20.218], [-3.238, 9.059, 20.249], [-0.663, 7.747, 20.249], [1.916, 6.449, 20.21]]}}], "run_times": ["structure search with the learned potential PET-MAD, 8 runs (86 to 209 atoms): 402 to 814 s each on 16 vCPUs (AMD EPYC, Intel Xeon).", "r²SCAN relaxation in our DFT code, 4 runs (124 to 209 atoms): 44 to 92 s each on 16 vCPUs (AMD EPYC).", "r²SCAN single point in our DFT code (124 atoms): 262 s on 16 vCPUs (AMD EPYC).", "r²SCAN single point in our DFT code, 3 runs (141 to 209 atoms): 59 to 93 s each on 16 vCPUs (AMD EPYC, Intel Xeon)."]}